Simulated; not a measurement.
{"formula": "CuV3O8", "space_group": "P-1", "property": "electronic permittivity and Born charges", "method": {"name": "HSE06 perturbation theory, with the ions held, on the structure from r²SCAN, in its magnetic order", "program": "dft", "known_error": "In our tests of HSE06 on 15 magnetic insulators, beside four in which it gave no value or didn't finish, the electronic permittivity was typically 6% from the measured one, and no crystal's mean error was much over 10%, except in two compounds of Eu, whose values were 20 and 51% too high."}, "notes": ["The indices and the reflectance, at normal incidence, hold well below the gap and above the vibrations, and the polarisability is by Clausius and Mossotti's relation. A single permittivity is a mean over directions, and the single index and the reflectance follow from the mean electronic permittivity. The principal indices are listed lowest first, and the birefringence is their spread.", "Tensors have x along a and y in the plane of a and b, and a Born tensor is that of the atom at its site's listed position, with a row for each direction of the field. An element's sites are numbered in the structure's order.", "The structure's stability wasn't tested in HSE06.", "The remaining notes are on the crystal's structure and ground state.", "r²SCAN binds monovalent Cu in oxides too weakly against divalent Cu and the metal, by about 0.1 eV for each Cu atom in our test against measurement. So it makes Cu₂O unstable against CuO and Cu, though the real one is stable.", "r²SCAN can choose the wrong magnetic order, or give one to a crystal that really has none."], "caution": "Some of these results are doubtful; see the notes after them.", "structure": {"cell": {"a": 4.88, "b": 5.185, "c": 6.545, "alpha": 82.53, "beta": 88.49, "gamma": 66.71}, "sites": [["Cu", "1a", 0, 0, 0], ["V", "1b", 0, 0, 0.5], ["V", "2i", 0.3659, 0.3227, 0.7257], ["O", "2i", 0.2162, 0.2367, 0.939], ["O", "2i", 0.2323, 0.2128, 0.536], ["O", "2i", 0.2357, 0.8512, 0.2595], ["O", "2i", 0.2532, 0.6918, 0.6779]], "relaxed_in": "r²SCAN", "starting_structure": "a calculated one from the Open Quantum Materials Database"}, "values": {"electronic_permittivity": 4.76, "refractive_index": 2.18, "principal_refractive_indices": [2.047, 2.173, 2.32], "birefringence": 0.273, "reflectance_below_the_gap": 0.138, "electronic_polarisability_Å3_per_formula_unit": 20.0, "electronic_permittivity_tensor": [[4.72, 0.03, 0.01], [0.03, 5.13, -0.48], [0.01, -0.48, 4.44]], "born_charges_e": [{"site": "Cu", "mean": 2.26, "tensor": [[2.35, 0.4, 0.85], [0.4, 1.6, -0.35], [-0.39, -0.86, 2.82]]}, {"site": "V1", "mean": 6.49, "tensor": [[5.86, 0.27, -1.59], [-0.76, 8.4, -2.13], [1.54, 0.09, 5.21]]}, {"site": "V2", "mean": 4.76, "tensor": [[4.8, -0.28, 0.25], [0.26, 5.43, -0.17], [-0.36, -0.78, 4.05]]}, {"site": "O1", "mean": -1.63, "tensor": [[-1.55, -0.41, 0.94], [-0.55, -0.8, 0.56], [1.54, 0.63, -2.55]]}, {"site": "O2", "mean": -2.18, "tensor": [[-2.81, -1.43, -1.3], [-1.59, -2.0, -0.99], [-1.4, -0.94, -1.72]]}, {"site": "O3", "mean": -2.4, "tensor": [[-3.48, 1.68, 0.5], [1.47, -1.8, -0.27], [0.06, -0.13, -1.93]]}, {"site": "O4", "mean": -2.92, "tensor": [[-1.07, 0.11, -0.02], [0.6, -5.83, 2.11], [-0.42, 1.6, -1.87]]}]}, "ground_state": {"method": "r²SCAN", "program": "dft", "energy_above_hull_meV_per_atom": 27, "magnetic_order": "ferrimagnetic"}, "notes_on_the_results": {"notes": ["Where the gap without exact exchange is narrow or closed, as it is here, HSE06's electronic permittivity can be far off.", "The remaining notes are on the crystal's structure and ground state.", "The crystal's relaxation began in space group C2/m with 12 atoms in the primitive cell, and didn't keep that symmetry.", "Without a U, the gap in r²SCAN of a compound with moments on an open d shell can be several times too narrow."]}, "run_times": {"this_property": ["HSE06 single point (12 atoms, 60 k-points, spin-polarised): 4.8 min on 16 vCPUs (Intel Xeon).", "HSE06 DFPT permittivity and Born charges with their ground state (12 atoms, 60 k-points, spin-polarised): 46 min on 16 vCPUs (Intel Xeon).", "Together these used 13 vCPU-hours."]}}